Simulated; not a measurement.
{"material": "amorphous SiO₂/largely crystalline HfO₂ with an oxide layer of 75% Be and 25% Sc", "family": "dipole layers between amorphous silica and largely crystalline hafnia", "design": {"dopant": "Sc", "codopant": "Be", "share": 75}, "added_cations_1e14_per_cm2": {"Be": 5.44, "Sc": 1.81}, "method": "Learned potentials made this structure. NEP89 quenched the two films, and PET-MAD relaxed them, and then, with every mass set to 25 u, melted the middle of the stack at 5000 K, held it at 3200 K for 4.5 ps, cooled it to 1400 K in 9 ps and then to 100 K, and relaxed it. r²SCAN at 500 eV (PAW, Γ point, dipole correction) then relaxed it for up to 12 steps, towards 0.12 eV/Å. Atoms tagged 0 stayed where the potentials put them, and those tagged 2 moved as one body. The undoped stacks' and crystalline oxides' values were calculated beforehand in the DFT code, with the same PAW files. A threshold shift is the vacuum step of a blank, which is the same stack with a layer of HfO₂, less this stack's.", "check_against_measurements": "This method missed its check: for six elements, differences between mean shifts were 0.32 V off, where 0.25 was allowed and predicting no change gives 0.44. That supports a large change's direction, and not its size. The other quantities are unchecked. No measured shift was compared for Be. Measured with Sc alone, in other stacks: −0.05 V for a whole film of its oxide, with fixed charge taken out (Adachi et al., ECS Transactions 11(4), 157, 2007).", "limits": "There is no silicon channel, gate metal or fixed charge, and the layer was put at the interface by hand. The potentials have no explicit long-range electrostatics. PET-MAD's energies favour large dipoles more than r²SCAN's do, so it probably exaggerates differences between layers. The slab's free faces can set its gap. The melt's height is fixed by an assumed volume for each oxide, which the added thickness mostly repeats.", "note": "This is one small glass. Its step scatters from glass to glass by 0.6 to 1.2 V, depending on the layer, so only the mean of many is a prediction. A state's shares are as the DFT code divides it among the atoms, and another division would give other shares.", "zero_of_the_shifts": "The blank only adds HfO₂ to HfO₂, which should shift nothing, yet its vacuum step lies 0.26 ± 0.05 V from that of the stack with no layer, for an unknown cause. So the zero of these shifts is unsure by about that much, and those from the blank were mostly more negative than the measured ones.", "threshold_shift_of_all_cells_V": {"mean": 0.051, "standard_error": 0.065, "cells": 128, "mean_from_the_stack_with_no_layer": 0.316}, "r2SCAN": {"vacuum_step_hafnia_less_silica_eV": -1.616, "slab_gap_eV": 4.574, "highest_filled_state_shares": {"Si": 0.0, "O": 0.95, "Hf": 0.04, "Be": 0.01, "Sc": 0.0}, "lowest_empty_state_shares": {"Si": 0.0, "O": 0.41, "Hf": 0.5, "Be": 0.0, "Sc": 0.09}, "threshold_shift_V": 0.0, "largest_force_left_eV_per_angstrom": 0.098, "dopants": {"Be": {"effective_coordination_number": 3.0, "oxygen_bond_angstrom": 1.56, "share_of_its_oxygens_on_Si": 0.46, "share_of_its_oxygens_on_Hf": 0.46}, "Sc": {"effective_coordination_number": 5.26, "oxygen_bond_angstrom": 2.113, "share_of_its_oxygens_on_Si": 0.18, "share_of_its_oxygens_on_Hf": 0.91}}, "Si_O_Si_bridges": 44, "oxygens_on_one_Si": 8, "O_O_bonds": 0}, "structure_from_the_learned_potentials": {"cell_angstrom": [10.5, 10.5, 28.0], "elements": "Si O Si O O O O O O Si O O O O Si Si O Si O Si O O O O Si O Si Si O O Si O O Si Si Si O O O Si O Si O O O Si Si Si Si O O O O O O O O O O O Si Si O O Si O O Si O O O O Hf O O O O O O O O O O O Hf Hf Hf O Hf O O O O O Hf Hf O O Hf O Hf O O O Hf O O O O Hf Hf O O Hf O O O O Hf Hf O O Hf Hf O O Hf O O Hf O O O Hf Hf O O O Hf O Hf O Hf O Be O Be Be Sc Be Sc O O Be O O O O O O Be", "tags": "11101010110010101110000110000110000010011010110111100110111000100001110011112122211211121222111221212222121122212221211121121112211112211221222211111111111111111", "positions_angstrom": [[6.385, 9.777, 10.867], [10.446, 1.095, 10.561], [3.0, 8.073, 11.973], [9.895, 1.526, 6.322], [6.18, 2.515, 12.347], [2.95, 8.216, 5.6], [4.176, 7.176, 12.56], [3.954, 6.67, 9.024], [8.803, 2.539, 12.248], [10.022, 1.485, 12.087], [7.539, 0.433, 5.553], [5.524, 9.154, 5.525], [1.545, 7.316, 11.897], [8.316, 4.594, 7.965], [7.934, 10.329, 13.51], [4.426, 3.384, 8.848], [3.948, 1.266, 12.586], [7.224, 4.567, 9.135], [2.009, 2.615, 10.507], [0.412, 2.685, 6.865], [1.203, 8.597, 7.511], [1.874, 0.763, 8.489], [1.94, 2.366, 6.448], [7.426, 5.926, 10.03], [8.256, 6.14, 11.436], [10.326, 4.081, 6.3], [7.068, 9.426, 5.995], [8.041, 10.284, 8.594], [0.317, 2.795, 8.494], [5.72, 8.505, 10.112], [3.29, 0.205, 13.687], [9.375, 7.399, 7.545], [2.1, 6.208, 7.094], [9.219, 7.242, 5.928], [4.06, 9.236, 6.254], [2.875, 1.327, 7.299], [0.739, 2.319, 12.784], [3.12, 4.274, 8.519], [8.546, 5.795, 5.602], [7.506, 3.32, 11.797], [6.745, 9.885, 12.452], [1.636, 7.568, 6.321], [8.072, 7.493, 12.227], [5.764, 4.244, 8.494], [7.492, 3.36, 10.194], [4.974, 1.814, 11.446], [8.265, 1.59, 6.43], [4.306, 8.233, 9.307], [0.6, 6.805, 10.682], [4.565, 2.982, 10.426], [7.791, 10.089, 10.146], [0.289, 7.352, 5.395], [3.415, 0.221, 6.255], [9.853, 5.885, 11.192], [3.224, 8.68, 10.445], [9.588, 9.929, 8.259], [7.638, 4.86, 12.388], [5.411, 0.541, 10.571], [9.386, 0.183, 12.856], [7.849, 1.303, 8.009], [10.303, 8.498, 8.308], [2.657, 5.803, 8.568], [1.479, 5.913, 9.662], [7.112, 9.356, 7.627], [8.732, 4.411, 6.421], [4.313, 8.902, 7.805], [8.168, 8.371, 5.393], [1.055, 1.786, 9.539], [2.848, 9.366, 12.955], [10.495, 8.061, 9.848], [4.19, 2.051, 7.945], [7.878, 3.098, 5.929], [4.129, 4.508, 17.228], [7.489, 8.279, 17.983], [4.138, 5.811, 18.912], [0.656, 0.628, 18.981], [0.69, 4.183, 22.606], [4.163, 3.118, 18.614], [4.191, 4.183, 22.606], [0.691, 9.432, 22.606], [9.443, 1.774, 20.596], [5.857, 5.673, 17.011], [5.274, 4.913, 13.686], [7.691, 9.431, 22.605], [5.994, 1.79, 18.502], [5.952, 7.091, 18.503], [0.725, 9.786, 17.396], [4.192, 9.431, 22.606], [2.46, 7.235, 18.393], [5.942, 9.749, 20.786], [5.94, 1.776, 20.597], [9.442, 9.748, 20.785], [0.337, 4.039, 15.111], [4.199, 0.599, 18.9], [9.441, 7.227, 18.398], [2.44, 8.281, 22.177], [4.188, 6.991, 22.544], [5.946, 0.451, 16.864], [9.442, 3.032, 22.179], [7.39, 1.037, 14.462], [4.192, 5.616, 21.076], [7.694, 4.182, 22.607], [7.694, 6.99, 22.546], [4.193, 1.742, 22.553], [1.919, 2.836, 14.618], [2.441, 4.5, 20.788], [2.334, 3.28, 16.72], [2.338, 0.627, 17.063], [9.442, 4.496, 20.784], [5.942, 3.031, 22.18], [9.442, 8.28, 22.177], [2.456, 5.745, 16.963], [0.692, 6.99, 22.55], [4.193, 0.369, 21.08], [2.436, 7.027, 20.592], [9.723, 8.508, 16.804], [0.692, 1.741, 22.552], [6.549, 6.785, 14.171], [5.68, 1.664, 15.244], [0.647, 4.566, 17.214], [2.443, 1.779, 20.598], [0.629, 3.128, 18.626], [9.351, 1.907, 18.442], [2.442, 3.033, 22.181], [9.548, 0.54, 16.93], [2.336, 8.618, 16.872], [2.392, 1.987, 18.495], [5.943, 4.499, 20.788], [5.942, 7.024, 20.594], [7.639, 4.544, 17.216], [0.711, 8.377, 18.836], [0.701, 5.888, 18.862], [9.284, 3.245, 16.806], [7.693, 0.366, 21.079], [0.691, 5.618, 21.076], [9.4, 5.747, 17.031], [7.701, 5.878, 18.936], [7.692, 1.74, 22.548], [0.693, 0.369, 21.08], [7.693, 0.62, 18.925], [7.694, 5.616, 21.077], [9.445, 7.024, 20.594], [5.942, 8.281, 22.176], [2.443, 9.752, 20.789], [6.838, 5.215, 14.087], [2.035, 0.883, 14.419], [4.143, 3.961, 13.661], [1.882, 3.021, 11.928], [3.963, 9.934, 17.1], [7.561, 7.759, 13.655], [8.093, 9.671, 16.608], [8.016, 9.05, 14.526], [7.618, 3.135, 18.688], [9.289, 3.832, 15.301], [2.723, 3.797, 13.013], [5.953, 3.056, 16.752], [7.85, 4.415, 15.081], [4.084, 2.964, 14.894], [4.392, 8.307, 18.255], [4.414, 0.05, 14.892], [5.193, 6.457, 13.423]]}, "structure_after_r2SCAN": {"cell_angstrom": [10.5, 10.5, 28.0], "elements": "Si O Si O O O O O O Si O O O O Si Si O Si O Si O O O O Si O Si Si O O Si O O Si Si Si O O O Si O Si O O O Si Si Si Si O O O O O O O O O O O Si Si O O Si O O Si O O O O Hf O O O O O O O O O O O Hf Hf Hf O Hf O O O O O Hf Hf O O Hf O Hf O O O Hf O O O O Hf Hf O O Hf O O O O Hf Hf O O Hf Hf O O Hf O O Hf O O O Hf Hf O O O Hf O Hf O Hf O Be O Be Be Sc Be Sc O O Be O O O O O O Be", "tags": "11101010110010101110000110000110000010011010110111100110111000100001110011112122211211121222111221212222121122212221211121121112211112211221222211111111111111111", "positions_angstrom": [[6.315, 9.784, 10.831], [10.385, 1.041, 10.496], [2.893, 8.082, 11.885], [9.895, 1.526, 6.322], [6.124, 2.492, 12.321], [2.95, 8.216, 5.6], [4.11, 7.313, 12.554], [3.954, 6.67, 9.024], [8.706, 2.453, 12.205], [9.92, 1.411, 12.012], [7.539, 0.433, 5.553], [5.524, 9.154, 5.525], [1.502, 7.229, 11.857], [8.316, 4.594, 7.965], [7.842, 10.268, 13.478], [4.426, 3.384, 8.848], [3.944, 1.292, 12.664], [7.219, 4.561, 9.122], [2.01, 2.54, 10.479], [0.412, 2.685, 6.865], [1.203, 8.597, 7.511], [1.874, 0.763, 8.489], [1.94, 2.366, 6.448], [7.389, 5.92, 10.011], [8.214, 6.102, 11.416], [10.326, 4.081, 6.3], [7.068, 9.426, 5.995], [8.041, 10.284, 8.594], [0.317, 2.795, 8.494], [5.678, 8.499, 10.098], [3.069, 0.172, 13.565], [9.375, 7.399, 7.545], [2.1, 6.208, 7.094], [9.219, 7.242, 5.928], [4.06, 9.236, 6.254], [2.875, 1.327, 7.299], [0.622, 2.305, 12.649], [3.12, 4.274, 8.519], [8.546, 5.795, 5.602], [7.446, 3.289, 11.762], [6.659, 9.847, 12.408], [1.636, 7.568, 6.321], [8.02, 7.449, 12.21], [5.764, 4.244, 8.494], [7.468, 3.337, 10.163], [4.909, 1.816, 11.434], [8.265, 1.59, 6.43], [4.279, 8.23, 9.285], [0.547, 6.752, 10.643], [4.529, 2.999, 10.427], [7.727, 10.132, 10.139], [0.289, 7.352, 5.395], [3.415, 0.221, 6.255], [9.807, 5.834, 11.16], [3.144, 8.67, 10.363], [9.588, 9.929, 8.259], [7.586, 4.822, 12.345], [5.298, 0.525, 10.564], [9.303, 0.125, 12.829], [7.849, 1.303, 8.009], [10.303, 8.498, 8.308], [2.657, 5.803, 8.568], [1.444, 5.885, 9.624], [7.112, 9.356, 7.627], [8.732, 4.411, 6.421], [4.313, 8.902, 7.805], [8.168, 8.371, 5.393], [1.025, 1.75, 9.516], [2.564, 9.43, 12.734], [10.467, 8.041, 9.846], [4.19, 2.051, 7.945], [7.878, 3.098, 5.929], [3.827, 4.087, 16.941], [7.162, 7.87, 17.873], [3.827, 5.396, 18.695], [0.359, 0.199, 18.761], [0.376, 3.736, 22.375], [3.871, 2.673, 18.32], [3.878, 3.736, 22.375], [0.378, 8.985, 22.376], [9.13, 1.327, 20.366], [5.547, 5.272, 16.781], [5.107, 4.907, 13.487], [7.378, 8.984, 22.375], [5.7, 1.375, 18.274], [5.614, 6.662, 18.291], [0.42, 9.369, 17.176], [3.879, 8.985, 22.376], [2.171, 6.824, 18.153], [5.629, 9.302, 20.556], [5.626, 1.329, 20.366], [9.129, 9.302, 20.555], [0.02, 3.869, 14.933], [3.915, 0.163, 18.664], [9.105, 6.857, 18.204], [2.127, 7.834, 21.946], [3.875, 6.545, 22.313], [5.707, 0.112, 16.605], [9.129, 2.585, 21.948], [7.224, 0.986, 14.367], [3.878, 5.17, 20.845], [7.38, 3.736, 22.376], [7.38, 6.543, 22.316], [3.88, 1.295, 22.323], [1.671, 2.816, 14.456], [2.128, 4.054, 20.557], [1.954, 2.883, 16.564], [2.042, 0.216, 16.846], [9.129, 4.049, 20.553], [5.628, 2.585, 21.949], [9.129, 7.834, 21.947], [2.155, 5.345, 16.72], [0.378, 6.543, 22.32], [3.88, -0.077, 20.85], [2.122, 6.58, 20.362], [9.347, 8.168, 16.674], [0.379, 1.294, 22.322], [6.436, 6.716, 14.114], [5.439, 1.445, 15.017], [0.321, 4.191, 17.071], [2.13, 1.332, 20.368], [0.308, 2.719, 18.466], [9.076, 1.527, 18.226], [2.128, 2.587, 21.95], [9.286, 0.2, 16.712], [2.032, 8.214, 16.636], [2.078, 1.569, 18.269], [5.63, 4.052, 20.558], [5.629, 6.578, 20.364], [7.332, 4.151, 17.05], [0.424, 7.957, 18.611], [0.413, 5.479, 18.668], [9.001, 2.9, 16.593], [7.38, -0.08, 20.848], [0.378, 5.172, 20.846], [9.09, 5.387, 16.862], [7.365, 5.443, 18.727], [7.378, 1.293, 22.318], [0.38, -0.078, 20.849], [7.408, 0.151, 18.651], [7.38, 5.169, 20.846], [9.132, 6.578, 20.364], [5.628, 7.835, 21.946], [2.129, 9.306, 20.559], [6.645, 5.128, 13.996], [1.842, 0.878, 14.29], [3.94, 4.018, 13.611], [1.767, 3.047, 11.837], [3.672, 9.548, 16.868], [7.463, 7.692, 13.618], [7.726, 9.412, 16.63], [7.861, 8.983, 14.474], [7.341, 2.701, 18.509], [8.993, 3.601, 15.124], [2.564, 3.828, 12.919], [5.744, 2.676, 16.579], [7.556, 4.173, 14.921], [3.87, 3.062, 14.9], [4.083, 7.895, 18.004], [4.139, -0.152, 14.759], [5.088, 6.459, 13.329]]}, "run_times": ["melt and quench of 2 cells with the learned potential PET-MAD, 64 runs (161 atoms): 1,920 to 4,810 s each on 4 vCPUs (AMD EPYC, Intel Xeon).", "r²SCAN relaxation, 128 runs (161 atoms): 111 to 1,269 s each on 16 vCPUs (AMD EPYC, Intel Xeon).", "HSE06 single point, 4 runs (161 atoms): 605 to 812 s each on 16 vCPUs (AMD EPYC, Intel Xeon)."]}